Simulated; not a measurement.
{"formula": "Na3Bi2ScS6", "space_group": "C2/m", "property": "relaxed structure and formation energy", "method": {"name": "r²SCAN", "program": "dft", "known_error": "On compounds other than oxides and halides in our tests, it missed measured formation enthalpies by 0.06 eV per atom and volumes by 1.6% on average. Its competing phases and elements may have used any of our builds. Put on one zero, their energies agreed within 0.13 meV per atom in nine of ten, but about one magnetic run in fifty ended in another state."}, "notes": ["A learned potential took the relaxation's first steps, and DFT finished it. No distortion of lower symmetry was looked for, except any that an order of spins or orbitals brings, so the crystal may be unstable against one.", "The values with spin–orbit coupling rest on a further run, with no atom moved. All the others leave it out. In our tests on four compounds of Pb, formation energies lay 0.12 eV per atom below measured enthalpies on average without the coupling, and 0.03 below with it.", "The hull is built from a list of measured and predicted phases of these elements, in the same method. Most of those were relaxed by a learned potential and then loosely by DFT, which in a few left the potential's cell as it was.", "In our tests the cohesive energies of 22 transition metals missed by 0.4 eV per atom on average, and a compound carries its elements' errors in proportion.", "Without spin–orbit coupling, which lowers free atoms of Tl, Pb, Bi and Po, the cohesive energy is too high.", "A label such as Na1 counts that element's sites, in the structure's order.", "Our list of phases has no other structure of this formula, so none was compared.", "Without spin–orbit coupling, the gap in r²SCAN of a compound of Pb, Bi or Po can be far wider than the real one, as it is in PbTe and Bi₂Te₃.", "With spin–orbit coupling a gap in r²SCAN is usually too narrow, so it needn't be nearer the real one than the gap without."], "structure": {"cell": {"a": 6.874, "b": 11.914, "c": 7.035, "beta": 109.12}, "sites": [["Na", "2a", 0, 0, 0], ["Na", "4g", 0, 0.3289, 0], ["Bi", "4h", 0, 0.166, 0.5], ["Sc", "2d", 0, 0.5, 0.5], ["S", "4i", 0.2637, 0, 0.7285], ["S", "8j", 0.2334, 0.3435, 0.7297]], "relaxed_in": "r²SCAN", "before_relaxation": {"source": "a calculated one from the Alexandria database", "space_group": "C2/m", "cell": {"a": 6.903, "b": 11.969, "c": 7.102, "beta": 109.06}, "sites": [["Na", "2a", 0, 0, 0], ["Na", "4g", 0, 0.328, 0], ["Bi", "4h", 0, 0.1658, 0.5], ["Sc", "2d", 0, 0.5, 0.5], ["S", "4i", 0.264, 0, 0.7271], ["S", "8j", 0.2327, 0.3437, 0.7282]]}}, "values": {"formation_energy_eV_per_atom": -1.249, "energy_above_hull_meV_per_atom": 10, "cohesive_energy_eV_per_atom": 3.71, "band_gap_eV": 2.24, "gap_is_direct": false, "least_direct_gap_eV": 2.44, "density_g_per_cm3": 4.42, "volume_Å3_per_atom": 22.68, "magnetic_order": "none", "formation_energy_with_spin_orbit_eV_per_atom": -1.187, "band_gap_with_spin_orbit_eV": 1.68, "least_direct_gap_with_spin_orbit_eV": 1.88, "dimensions_of_bonding": 3, "is_polar": false, "nearest_neighbours_Å": {"Sc–S": 2.63, "Bi–S": 2.81, "Na–S": 2.86}, "neighbours": {"Na1": "6 S (4 at 2.86 and 2 at 3.03 Å) [NaS₆ octahedron, angles 81 to 99°]", "Na2": "6 S (2 at 2.87, 2 at 2.90 and 2 at 2.98 Å) [NaS₆ octahedron, angles 81 to 96°]", "Bi": "6 S (4 at 2.81 and 2 at 2.82 Å) [BiS₆ octahedron, angles 83 to 94°]", "Sc": "6 S (2 at 2.63 and 4 at 2.64 Å) [ScS₆ octahedron]", "S1": "1 Sc at 2.63 Å, 2 Bi at 2.81 Å and 3 Na (2 at 2.90 and 1 at 3.03 Å)", "S2": "1 Sc at 2.64 Å, 2 Bi at 2.81 and 2.82 Å and 3 Na (1 at 2.86, 1 at 2.87 and 1 at 2.98 Å)"}, "shortest_distances_of_other_pairs_Å": {"Na–Na": 3.92, "Bi–Bi": 3.96, "Bi–Sc": 3.97}, "lowest_mixture_of_other_formulas": [{"formula": "NaBiS2", "space_group": "R-3m", "share_of_atoms": 0.667, "formation_energy_eV_per_atom": -0.878, "structure_is_from": "the Materials Project"}, {"formula": "NaScS2", "space_group": "R-3m", "share_of_atoms": 0.333, "formation_energy_eV_per_atom": -2.018, "structure_is_from": "the Materials Project"}], "energy_above_that_mixture_meV_per_atom": 10}, "notes_on_the_results": {"notes": ["Through its 6 S, each Na shares edges with 6 Na, 4 Bi and 2 Sc, and corners with 4 Bi and 2 Sc. Through its 6 S, Bi shares edges with 6 Na, 3 Bi and 3 Sc, and corners with 6 Na. Through its 6 S, Sc shares edges with 6 Na and 6 Bi, and corners with 6 Na.", "The formation energy is relative to bcc Na, rhombohedral Bi, hcp Sc (ferromagnetic in r²SCAN, unlike the real metal; the moments lower that metal by about 40 meV per Sc atom) and orthorhombic S₈.", "No moments survive from a start with parallel spins.", "The band gap is indirect, from the zone-boundary point k = (0, 1, 0) to Γ. The least direct gap lies at a point near k = (0.03, 0, 0.15). Here k is in the reciprocal axes of the conventional cell."]}, "run_times": {"relaxation_and_ground_state": ["The learned potential PET-MAD, first guess at the structure, which DFT may not use (12 atoms): 14 s on 4 vCPUs (AMD EPYC).", "r²SCAN single point, 3 runs (12 atoms): from 10 s (3×3×3 k-mesh) to 23 s (160 k-points) on 4 vCPUs (Intel Xeon), summing to 51 s.", "r²SCAN relaxation (12 atoms, 36 k-points, 4 steps): 17 s on 4 vCPUs (Intel Xeon).", "r²SCAN single point with band energies (12 atoms, 36 k-points, bands at 64 k-points): 13 s on 16 vCPUs (Intel Xeon).", "r²SCAN single point with band energies, 3 runs (12 atoms, 36 k-points): from 13 s to 15 s (both of those: bands at 15 k-points) on 4 vCPUs (Intel Xeon), summing to 43 s.", "r²SCAN+SOC single point with band energies, 2 runs (12 atoms, 3×3×3 k-mesh): 14 s (bands at 12 k-points) and 15 s (with a search for the band edges over many further k-points) on 16 vCPUs (Intel Xeon).", "Together these used 20 vCPU-minutes."]}}